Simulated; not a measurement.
{"formula": "MnSiO3", "space_group": "P2_1/c", "property": "electronic permittivity and Born charges", "method": {"name": "HSE06 perturbation theory, with the ions held, on the structure from r²SCAN+U (U = 1.7 eV on Mn), in its magnetic order", "program": "dft", "known_error": "In our tests of HSE06 on 15 magnetic insulators, beside four in which it gave no value or didn't finish, the electronic permittivity was typically 6% from the measured one, and no crystal's mean error was much over 10%, except in two compounds of Eu, whose values were 20 and 51% too high."}, "notes": ["The indices and the reflectance, at normal incidence, hold well below the gap and above the vibrations, and the polarisability is by Clausius and Mossotti's relation. A single permittivity is a mean over directions, and the single index and the reflectance follow from the mean electronic permittivity. The principal indices are listed lowest first, and the birefringence is their spread.", "Tensors have x along a and y in the plane of a and b, and a Born tensor is that of the atom at its site's listed position, with a row for each direction of the field. An element's sites are numbered in the structure's order.", "The structure's stability wasn't tested in HSE06.", "The remaining notes are on the crystal's structure and ground state.", "The measured crystal that matches it was made under high pressure, and may be only metastable at normal pressure.", "In our tests on oxides of divalent Mn or Ni, the gap in r²SCAN with a U was mostly too narrow, by up to 1.8 eV.", "r²SCAN+U can choose the wrong magnetic order, or give one to a crystal that really has none."], "structure": {"cell": {"a": 9.616, "b": 9.234, "c": 5.318, "beta": 102.89}, "sites": [["Mn", "4e", 0.2481, 0.0122, 0.4797], ["Mn", "4e", 0.249, 0.649, 0.4836], ["Si", "4e", 0.0505, 0.1653, 0.8004], ["Si", "4e", 0.4552, 0.1628, 0.2414], ["O", "4e", 0.1013, 0.213, 0.1081], ["O", "4e", 0.1225, 0.6593, 0.77], ["O", "4e", 0.1297, 0.0182, 0.7548], ["O", "4e", 0.3722, 0.6615, 0.1945], ["O", "4e", 0.3801, 0.0071, 0.2187], ["O", "4e", 0.3968, 0.2404, 0.4792]], "relaxed_in": "r²SCAN+U (U = 1.7 eV on Mn)", "starting_structure": "a measured one from the Crystallography Open Database"}, "values": {"electronic_permittivity": 3.02, "refractive_index": 1.74, "principal_refractive_indices": [1.723, 1.735, 1.755], "birefringence": 0.032, "reflectance_below_the_gap": 0.073, "electronic_polarisability_Å3_per_formula_unit": 5.53, "electronic_permittivity_tensor": [[3.03, 0, -0.05], [0, 3.01, 0], [-0.05, 0, 3.02]], "born_charges_e": [{"site": "Mn1", "mean": 2.33, "tensor": [[2.4, 0.06, -0.25], [0.05, 2.35, -0.06], [-0.24, -0.04, 2.26]]}, {"site": "Mn2", "mean": 2.39, "tensor": [[2.25, 0.01, -0.08], [-0.01, 2.52, -0.01], [-0.04, -0.01, 2.4]]}, {"site": "Si1", "mean": 3.33, "tensor": [[3.51, -0.32, -0.09], [-0.07, 3.08, 0.18], [-0.1, -0.03, 3.4]]}, {"site": "Si2", "mean": 3.34, "tensor": [[3.48, 0.4, 0], [0.08, 3.16, -0.27], [-0.06, -0.18, 3.36]]}, {"site": "O1", "mean": -1.91, "tensor": [[-1.49, 0.24, 0.14], [0.22, -1.78, -0.59], [0.16, -0.62, -2.47]]}, {"site": "O2", "mean": -1.93, "tensor": [[-2.46, 0.05, -0.13], [0.12, -1.67, 0.05], [-0.12, 0.03, -1.68]]}, {"site": "O3", "mean": -1.85, "tensor": [[-1.86, 0.61, 0.24], [0.58, -2.05, 0.05], [0.23, 0.12, -1.65]]}, {"site": "O4", "mean": -1.93, "tensor": [[-2.43, 0, -0.12], [-0.09, -1.67, -0.06], [-0.1, -0.06, -1.68]]}, {"site": "O5", "mean": -1.85, "tensor": [[-1.84, -0.58, 0.07], [-0.54, -2.1, -0.2], [0.08, -0.23, -1.62]]}, {"site": "O6", "mean": -1.91, "tensor": [[-1.57, -0.01, 0.22], [-0.03, -1.85, -0.77], [0.2, -0.84, -2.32]]}]}, "measured": ["Measured on MnSiO3 (rhodonite, P-1): refractive index 1.733 (at 589 nm).", "Measured on MnSiO3 (amorphous, glass): refractive index 1.7 (at 589 nm).", "Measured on MnSiO3 (rhodonite, P-1): size of the birefringence 0.014 (natural gem mineral).", "Measured on MnSiO3 (rhodonite, P-1): size of the birefringence 0.013 (single crystal, at 589 nm)."], "ground_state": {"method": "r²SCAN+U", "program": "dft", "energy_above_hull_meV_per_atom": 0, "magnetic_order": "antiferromagnetic"}, "run_times": {"this_property": ["HSE06 single point (40 atoms, 6 k-points, spin-polarised): 68 s on 16 vCPUs (AMD EPYC).", "HSE06 DFPT permittivity and Born charges with their ground state (40 atoms, 6 k-points, spin-polarised): 12 min on 32 vCPUs (AMD EPYC).", "Together these used 6.8 vCPU-hours."]}}